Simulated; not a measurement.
{"formula": "Sc7HfZr4", "space_group": "P2/m", "property": "orbital make-up of the electronic states", "method": {"name": "r²SCAN, with Löwdin's projections of the states", "program": "our DFT code", "known_error": "In our tests on 61 crystals, our DFT code and VASP agreed within 0.05 eV on a centre and 1 point on a share nine times in ten, but another choice of orbitals often changes a share by 10 to 60% of itself, and typically moves a centre by 0.1 eV, or by 0.3 for an early metal's d and 0.7 for a metal's p."}, "notes": ["Our DFT code projects the states on free atoms' orbitals, made orthogonal by Löwdin's method, and our own script averages over energy, so counts and shares are approximate.", "A shell's centre is the mean energy of the middle 80% of its filled states, over all its element's atoms, and its marks are the means around their 10% and 90% points. Its count includes its share of the bonds, so a formally empty shell has one too.", "Energies are from the Fermi level, and states are counted down to −17 eV. A shell may have gaps between its marks, so its centre is a mean and needn't be a level. Weight in a distant band can pull a mark far out, and the centre too.", "Densities of states are of both spins, and are converged to about 5%, except beside narrow peaks and in dips. Those at the Fermi level are averaged over about 0.1 eV, so beside a steep edge they take in its tail.", "The rest of the states lies in shells that aren't named, such as most elements' outer s, or in no orbital, as between the atoms. Most metals' empty p shells aren't projected on, so their neighbours' counts and shares take in part of that weight.", "The d shell of Sc is wide enough to take in part of the neighbours' states, so its weight in the filled states and at the Fermi level can be too high.", "These states are calculated without spin–orbit coupling, which would split Hf 5d."], "caution": "The crystal's structure or ground state is in some doubt; see the notes after the results.", "structure": {"cell": {"a": 6.384, "b": 5.026, "c": 9.338, "beta": 109.84}, "sites": [["Sc", "1a", 0, 0, 0], ["Sc", "2m", 0.0856, 0, 0.6686], ["Sc", "2n", 0.1714, 0.5, 0.8442], ["Sc", "2n", 0.2607, 0.5, 0.4958], ["Hf", "1d", 0.5, 0, 0], ["Zr", "2m", 0.4167, 0, 0.3288], ["Zr", "2n", 0.3407, 0.5, 0.1699]], "relaxed_in": "r²SCAN", "starting_structure": "a calculated one from the Alexandria database"}, "values": {"filled_shells": {"Sc 3d": {"electrons_per_atom": 1.8, "centre_eV": -0.93, "lower_mark_eV": -2.2, "upper_mark_eV": -0.2}, "Hf 5d": {"electrons_per_atom": 3.0, "centre_eV": -1.19, "lower_mark_eV": -2.2, "upper_mark_eV": -0.3}, "Zr 4d": {"electrons_per_atom": 3.3, "centre_eV": -1.2, "lower_mark_eV": -2.3, "upper_mark_eV": -0.3}}, "states_at_the_fermi_level_per_eV_per_atom": 1.09, "mean_states_per_eV_per_atom_in_ranges_from_the_fermi_level": {"−1.5 to 0 eV": 1.3, "−0.3 to 0 eV": 1.27, "0 to 0.3 eV": 1.08, "0 to 1.5 eV": 1.14}, "shares_at_the_fermi_level_percent": {"Sc 3d": 58, "Zr 4d": 24, "Hf 5d": 7, "the rest": 12}, "states_at_the_fermi_level_per_eV_per_atom_of_its_element": {"Sc 3d": 1.07, "Hf 5d": 0.88, "Zr 4d": 0.77}}, "ground_state": {"method": "r²SCAN", "program": "our DFT code", "energy_above_hull_meV_per_atom": 50, "magnetic_order": "antiferromagnetic", "kind_of_order_is_decided_in_this_method": false}, "notes_on_the_results": {"notes": ["Within 1.5 eV of the Fermi level the density of states, per eV and atom and averaged over about 0.1 eV, is highest (1.94) at the upper end of that range. Within 1.5 eV of the Fermi level it is lowest (0.73) at +0.60 eV.", "The remaining notes are on the crystal's structure and ground state.", "The crystal's relaxation moved far from the starting structure.", "The crystal's relaxation began in space group P-1 with 12 atoms in the primitive cell, and ended within 0.03 Å of the higher symmetry of space group P2/m.", "The magnetic order is undecided, since the lowest states are too close to rank with confidence. DFT often gives a metal weak moments that the real one lacks, so this one's may not be real."]}, "run_times": {"this_property": ["Our DFT code, r²SCAN single point with density of states (24 atoms, 126 k-points, 572-point k-mesh for the density of states, spin-polarised): 9.8 min on 16 vCPUs (AMD EPYC)."]}}